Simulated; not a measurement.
{"formula": "MgTi2Ir3", "space_group": "P4/mmm", "property": "Mössbauer parameters", "of": {"nucleus": "193Ir"}, "method": {"name": "r²SCAN", "program": "dft", "known_error": "These runs use's own PAW data, which differ from the ground state's."}, "notes": ["Spin–orbit coupling is left out, which can move the gradients at and beside Ir. In our tests it moved some heavy elements' by next to nothing, and Bi's in Bi₂Se₃ by over half."], "structure": {"cell": {"a": 2.999, "c": 9.993}, "sites": [["Mg", "1a", 0, 0, 0], ["Ti", "2g", 0, 0, 0.3289], ["Ir", "1d", 0.5, 0.5, 0.5], ["Ir", "2h", 0.5, 0.5, 0.1793]], "relaxed_in": "r²SCAN", "starting_structure": "a calculated one from the Alexandria database"}, "values": {"sites": {"Ir1": {"isomer_shift_mm_per_s": 1.1, "quadrupole_splitting_mm_per_s": 0.59, "Vzz_1e21_V_per_m2": 3.82, "asymmetry": 0, "Vzz_axis": "along c"}, "Ir2": {"isomer_shift_mm_per_s": 0.96, "quadrupole_splitting_mm_per_s": 1.75, "Vzz_1e21_V_per_m2": 11.3, "asymmetry": 0, "Vzz_axis": "along c"}}, "mean_isomer_shift_mm_per_s": 1.01}, "ground_state": {"method": "r²SCAN", "program": "dft", "energy_above_hull_meV_per_atom": 35, "magnetic_order": "none"}, "notes_on_the_results": {"notes": ["The parameters are for atoms at rest. Velocities are for the γ ray of 73 keV. The splitting has the sign of eQVzz, for the ground level's tabulated quadrupole moment Q of +751 mb (Stone, IAEA, INDC(NDS)-0833, 2021). A site's number counts its element's sites in the structure's order.", "By Löwdin's projections in the DFT code, Ir1's d orbitals hold 8.03 electrons, and dxy + dx²−y² − (dxz + dyz)/2 − dz² is −0.11, with z along the axis of Vzz; Ir2's d orbitals hold 8.20 electrons, and dxy + dx²−y² − (dxz + dyz)/2 − dz² is −0.14, with z along the axis of Vzz. These counts move charge from anions to cations, so they compare only between sites with like neighbours, and to about 0.03 electron. A positive imbalance makes Vzz more positive, but uneven p orbitals, which aren't counted, often outweigh it.", "The isomer shift is against Ir metal, from the density at the nucleus by a straight line that is fitted to the measured shifts of 7 sites. So few sites make the known error itself unsure, and five of them are complex ions, which we calculated in salts of our own choice."]}, "run_times": {"this_property": ["r²SCAN single point with electric field gradients (6 atoms, 4,332 k-points): 62 s on 4 vCPUs (Intel Xeon).", "r²SCAN single point with electric field gradients on a coarser k-mesh as a check (6 atoms, 2,048 k-points): 70 s on 4 vCPUs (Intel Xeon).", "r²SCAN single point (6 atoms, 972 k-points): 15 s on 4 vCPUs (AMD EPYC).", "Together these used 9.8 vCPU-minutes."]}}